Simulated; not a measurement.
{"formula": "Ca12Al14O33", "space_group": "I-4", "property": "an insulator's optical gap, which is its quasiparticle gap less the exciton's binding", "method": {"name": "G₀W₀ with the Bethe–Salpeter equation, starting from the crystal as relaxed in r²SCAN", "program": "dft", "as_run": ["Optical gap by G₀W₀ and the Bethe–Salpeter equation, in the DFT code, from r²SCAN's states on its structure from r²SCAN. Spin–orbit coupling, phonons and the ions' screening are left out."], "by_quantity": ["optical gap: G₀W₀ and the Bethe–Salpeter equation, for the lowest exciton, which may be dark or indirect"], "in_general": "The lowest singlet exciton's binding energy is taken off G₀W₀'s gap from r²SCAN, which copper can make 1 eV too low. Spin–orbit coupling, phonons and the ions' screening are left out. The result missed 45 measured optical gaps above 3 eV by 0.4 eV on average, against HSE06's 0.8. It was 0.3 eV too high in d⁰ and f⁰ oxides under 5 eV, probably partly because our basis is incomplete, and averaged 0.3 too low above 5 eV. The DFT code calculates the quasiparticle levels and solves the equation. Our own scripts extrapolate both in k-points and basis, subtract the binding from the gap, and use the Wannier–Mott formula for an exciton that is too wide.", "caveats": ["No parameter was fitted to measurement, but r²SCAN is G₀W₀'s usual start here because it came nearest to measured gaps in tests, which may have included this crystal.", "The real crystal has an extra oxide ion in a sixth of its cages, at random. This is an ordered model of it."]}, "notes": ["Optical gap by G₀W₀ and the Bethe–Salpeter equation, in the DFT code, from r²SCAN's states on its structure from r²SCAN. Spin–orbit coupling, phonons and the ions' screening are left out."], "caution": "Some of these results are doubtful; see the notes after them.", "structure": {"cell": {"a": 12.002, "c": 11.903}, "sites": [["Ca", "4e", 0, 0, 0.3213], ["Ca", "4f", 0, 0.5, 0.5144], ["Ca", "8g", 0.1113, 0.2468, 0.1227], ["Ca", "8g", 0.1352, 0.7543, 0.6232], ["Al", "2a", 0, 0, 0], ["Al", "2c", 0, 0.5, 0.25], ["Al", "8g", 0.0165, 0.7692, 0.8567], ["Al", "8g", 0.0181, 0.7304, 0.3925], ["Al", "8g", 0.1259, 0.2504, 0.6256], ["O", "2b", 0, 0, 0.5], ["O", "8g", 0.0353, 0.192, 0.7232], ["O", "8g", 0.0373, 0.308, 0.5249], ["O", "8g", 0.058, 0.5972, 0.3411], ["O", "8g", 0.0594, 0.8932, 0.9207], ["O", "8g", 0.0675, 0.3181, 0.9364], ["O", "8g", 0.0691, 0.1938, 0.3068], ["O", "8g", 0.1473, 0.7114, 0.816], ["O", "8g", 0.1534, 0.7797, 0.4273]], "relaxed_in": "r²SCAN", "starting_structure": "a calculated one from the Alexandria database"}, "values": {"optical_gap_by_G₀W₀_and_the_Bethe–Salpeter_equation_in_eV": 3.36, "energy_of_the_lowest_direct_exciton_by_G₀W₀_and_the_Bethe–Salpeter_equation_in_eV": 3.36, "excess_of_the_least_direct_gap_over_the_band_gap_by_G₀W₀_before_the_exciton_in_eV": 0, "binding_energy_of_the_exciton_that_the_optical_gap_counts_in_eV": 0.65, "band_gap_by_G₀W₀_before_the_exciton_in_eV": 4.01, "is_found_to_have_a_dark_or_weak_lowest_exciton_with_no_bright_line_within_0.4_eV_(counted_as_no_if_its_brightness_isn't_calculated)": true}, "notes_on_the_results": {"notes": ["Band gap by G₀W₀: 4.01 eV, direct, at Γ. Other k-points, in another valley or along a flat band, lie so near an edge in energy that whether the gap is direct is too close to tell. Taken at face value, the valence band is about as high at the zone-boundary point k = (0.5, 0, 0.5) as at Γ. Here k is in the reciprocal axes of the conventional cell.", "On r²SCAN's bands, all moved by one shift, the equation binds the lowest singlet exciton by 0.66 eV below the least direct gap, with an electronic permittivity of 2.48 in the random-phase approximation, after numerical corrections to the 0.72 and 0.68 eV that meshes of 16 and 27 k-points give. On G₀W₀'s own levels, by a run on a coarse mesh, that becomes 0.65 eV.", "The lowest singlet (2 states alike) is weak, with an oscillator strength of about 0.04 per nm³, under the 0.1 that counts as bright. It sets the optical gap all the same, since it can still absorb a little, by itself or with a phonon. No bright line lies below the direct gap.", "Optical gap: 3.36 eV, with a numerical error of about 0.08 eV."], "on_the_method": {"uncertainty_of_the_calculation": {"optical gap": "0.08 eV"}}}, "run_times": {"this_calculation": ["G₀W₀@r²SCAN quasiparticle energies with their ground state, 2 runs (59 atoms): 39 s (1 k-point, 2,330 bands, 105 eV screening cutoff) and 76 s (4 k-points, 2,127 bands, 100 eV screening cutoff) on 16 vCPUs.", "G₀W₀@r²SCAN quasiparticle energies with their ground state, 3 runs (59 atoms): from 52 s (2×2×2 k-mesh, 2,127 bands, 100 eV screening cutoff) to 4.7 min (1 k-point, 8,397 bands, 260 eV screening cutoff) on 60 vCPUs (AMD EPYC), summing to 7.2 min.", "G₀W₀@r²SCAN quasiparticle energies with their ground state (59 atoms, 1 k-point, 2,127 bands, 100 eV screening cutoff): 72 s on 4 vCPUs (AMD EPYC).", "r²SCAN single point with band energies, 2 runs (59 atoms, 45 k-points): 24 s (bands at 6 k-points) and 85 s (bands at 53 k-points) on 16 vCPUs.", "r²SCAN DFPT permittivity and Born charges with their ground state (59 atoms, 3×3×3 k-mesh, 4×4×4 k-mesh for the field's response in a reduced basis): 15 min on 16 vCPUs (Intel Xeon).", "BSE@r²SCAN singlet and triplet excitons with their ground state and RPA screening, 4 runs (59 atoms, 49 valence and 12 conduction bands, 688 empty bands in the screening, 50 eV screening cutoff): from 1.7 min (2×2×2 k-mesh) to 11 min (16 k-points) on 16 vCPUs, summing to 24 min.", "BSE@r²SCAN singlet and triplet excitons with their ground state and RPA screening (59 atoms, 2×2×2 k-mesh, 99 valence and 39 conduction bands, 2,246 empty bands in the screening, 110 eV screening cutoff): 11 min on 32 vCPUs (AMD EPYC).", "BSE@G₀W₀@r²SCAN singlet exciton with its quasiparticle energies and ground state (59 atoms, 16 k-points, 49 valence and 12 conduction bands, 1,947 empty bands in the screening, 100 eV screening cutoff): 81 min on 16 vCPUs (AMD EPYC).", "Together these used 46 vCPU-hours."]}}